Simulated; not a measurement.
{"formula": "LiLaP4O12", "space_group": "C2/c", "property": "electric field gradients and quadrupole couplings", "method": {"name": "r²SCAN", "program": "dft", "known_error": "In our tests on 74 crystals, 83 quadrupole couplings of various elements lay typically 10% from the measured ones, and within 25% four times in five, though small ones can be far off."}, "notes": ["The gradients are for atoms at rest. Vzz is the tensor's principal value of largest size. A coupling is the size of eQVzz/h, for the isotope's tabulated quadrupole moment Q (Stone, IAEA, INDC(NDS)-0833, 2021). A site's number counts its element's sites in the structure's order.", "The remaining notes are on the crystal's structure and ground state.", "The gap in r²SCAN is typically 20 to 30% too narrow, by our tests."], "structure": {"cell": {"a": 16.601, "b": 7.11, "c": 9.929, "beta": 126.52}, "sites": [["Li", "4e", 0, 0.1987, 0.25], ["La", "4e", 0, 0.6968, 0.25], ["P", "8f", 0.1389, 0.0618, 0.1658], ["P", "8f", 0.15, 0.3353, 0.5965], ["O", "8f", 0.0657, 0.0089, 0.2012], ["O", "8f", 0.076, 0.3926, 0.4177], ["O", "8f", 0.115, 0.2237, 0.0529], ["O", "8f", 0.1312, 0.3834, 0.7211], ["O", "8f", 0.1622, 0.1121, 0.5927], ["O", "8f", 0.2431, 0.093, 0.346]], "relaxed_in": "r²SCAN", "starting_structure": "a measured one from the Crystallography Open Database"}, "values": {"sites": {"Li": {"Vzz_1e21_V_per_m2": -0.101, "asymmetry": 0.33, "isotope": "7Li", "quadrupole_coupling_size_MHz": 0.098, "highest_NQR_line_MHz": 0.05}, "La": {"Vzz_1e21_V_per_m2": -6.32, "asymmetry": 0.35, "Vzz_axis": "at 30° to its shortest bond (to O)", "isotope": "139La", "quadrupole_coupling_size_MHz": 31.5, "highest_NQR_line_MHz": 6.66}, "P1": {"Vzz_1e21_V_per_m2": -6.93, "asymmetry": 0.63}, "P2": {"Vzz_1e21_V_per_m2": -7.11, "asymmetry": 0.59}, "O1": {"Vzz_1e21_V_per_m2": 8.7, "asymmetry": 0.24, "isotope": "17O", "quadrupole_coupling_size_MHz": 5.38, "highest_NQR_line_MHz": 1.6}, "O2": {"Vzz_1e21_V_per_m2": 8.55, "asymmetry": 0.15, "isotope": "17O", "quadrupole_coupling_size_MHz": 5.29, "highest_NQR_line_MHz": 1.58}, "O3": {"Vzz_1e21_V_per_m2": 8.41, "asymmetry": 0.07, "isotope": "17O", "quadrupole_coupling_size_MHz": 5.21, "highest_NQR_line_MHz": 1.56}, "O4": {"Vzz_1e21_V_per_m2": 8.05, "asymmetry": 0.2, "isotope": "17O", "quadrupole_coupling_size_MHz": 4.99, "highest_NQR_line_MHz": 1.48}, "O5": {"Vzz_1e21_V_per_m2": 13.5, "asymmetry": 0.32, "isotope": "17O", "quadrupole_coupling_size_MHz": 8.37, "highest_NQR_line_MHz": 2.46}, "O6": {"Vzz_1e21_V_per_m2": 13.6, "asymmetry": 0.35, "isotope": "17O", "quadrupole_coupling_size_MHz": 8.4, "highest_NQR_line_MHz": 2.46}}}, "ground_state": {"method": "r²SCAN", "program": "dft", "energy_above_hull_meV_per_atom": 0, "magnetic_order": "none"}, "run_times": {"this_property": ["r²SCAN single point with electric field gradients (36 atoms, 96 k-points): 19 s on 16 vCPUs (AMD EPYC)."]}}